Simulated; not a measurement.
{"formula": "Cu2SnS3", "space_group": "Cc", "property": "Mössbauer parameters", "of": {"nucleus": "119Sn"}, "method": {"name": "r²SCAN", "program": "dft", "known_error": "In our tests its isomer shifts missed 27 measured ones by 0.12 mm/s on average, and its splittings were typically a quarter off, and too large for tin(II)."}, "notes": ["The parameters are for atoms at rest. The splitting has the sign of eQVzz, for the excited nucleus's tabulated quadrupole moment Q of −132 mb (Stone, IAEA, INDC(NDS)-0833, 2021).", "The isomer shift is against CaSnO₃ or SnO₂, from the density at the nucleus by a straight line that is fitted to measured shifts. How well it ranks similar crystals hasn't been tested.", "Spin–orbit coupling is left out, which can move the gradients at and beside Sn. In our tests it moved some heavy elements' by next to nothing, and Bi's in Bi₂Se₃ by over half.", "The remaining notes are on the crystal's structure and ground state.", "r²SCAN puts Cu's and Ag's filled d levels too high, so such a compound's gap is typically 0.6 to 1.1 eV too narrow, and can close."], "values": {"sites": {"Sn": {"isomer_shift_mm_per_s": 1.8, "quadrupole_splitting_mm_per_s": 0.94, "Vzz_1e21_V_per_m2": -10.5, "asymmetry": 0.7, "Vzz_axis": "at 31° to its shortest bond (to S)"}}}, "structure": {"cell": {"a": 6.642, "b": 11.503, "c": 6.664, "beta": 109.65}, "sites": [["Cu", "4a", 0, 0.0816, 0], ["Cu", "4a", 0.0091, 0.2478, 0.4991], ["Sn", "4a", 0.0205, 0.4071, 0.0164], ["S", "4a", 0.3707, 0.0904, 0.1166], ["S", "4a", 0.3752, 0.2608, 0.6348], ["S", "4a", 0.4056, 0.4154, 0.135]], "relaxed_in": "r²SCAN", "starting_structure": "a measured one from the Crystallography Open Database"}, "ground_state": {"method": "r²SCAN", "program": "dft", "energy_above_hull_meV_per_atom": 19, "magnetic_order": "none"}, "notes_on_the_results": {"notes": ["By Löwdin's projections, Sn's valence shell holds 1.29 s and 1.95 p electrons, of which the p orbital along the axis of Vzz holds 0.67 electrons, and the two across it 0.64 each on average. These counts move charge from anions to cations, so they compare only between sites with like neighbours, and to about 0.03 electron. So small an imbalance says little about the gradient. In a few test crystals an s electron was worth about +3.6 mm/s of shift, and a p electron −0.4."]}, "run_times": {"this_property": ["r²SCAN single point with electric field gradients, 2 runs (12 atoms): 31 s (448 k-points) and 47 s (768 k-points) on 16 vCPUs (Intel Xeon).", "r²SCAN single point (12 atoms, 448 k-points): 21 s on 16 vCPUs (AMD EPYC).", "Together these used 26 vCPU-minutes."]}}